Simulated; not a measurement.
{"formula": "Au3In2Bi2", "space_group": "C2/m", "property": "Bader charges", "method": {"name": "r²SCAN+rVV10, with Bader's analysis of the density", "program": "our DFT code", "known_error": "In our tests on over 100 crystals, our DFT code's and VASP's mean charges of an element differed by 0.01 e in the median, and by about 0.3 e at most, in perchlorates, where our DFT code's match a calculation with all the electrons."}, "notes": ["Sites are numbered by element in the order of the structure's list, and are given only where an element's atoms differ by 0.05 e or more.", "A Bader charge is not an oxidation state: in a salt it's usually smaller, and in an alloy it also counts how the atoms share the space.", "Our own script averages the atoms' charges, and gives any maximum of the density on a bond between two like atoms of a non-metal or metalloid to those atoms.", "Electrons between the atoms, as in an electride, count as an atom's unless the density has a maximum there.", "The values leave out spin–orbit coupling."], "caution": "The crystal's structure or ground state is in some doubt; see the notes after the results.", "values": {"mean_charges_e": {"Au": -0.66, "In": 0.57, "Bi": 0.42}, "charges_of_unlike_sites_e": {"Au1": -0.81, "Au2": -0.58}, "mean_basin_volumes_Å3": {"Au": 23.9, "In": 22.4, "Bi": 27.9}}, "structure": {"cell": {"a": 14.245, "b": 4.186, "c": 5.78, "beta": 91.75}, "sites": [["Au", "2a", 0, 0, 0], ["Au", "4i", 0.254, 0, 0.8385], ["In", "4i", 0.4001, 0, 0.204], ["Bi", "4i", 0.1387, 0, 0.3669]], "relaxed_in": "r²SCAN+rVV10", "starting_structure": "a calculated one from the Alexandria database"}, "ground_state": {"method": "r²SCAN+rVV10", "program": "our DFT code", "energy_above_hull_meV_per_atom": 108, "magnetic_order": "none"}, "notes_on_the_results": {"notes": ["The remaining notes are on the crystal's structure and ground state.", "Started from a learned potential's guess instead, DFT relaxes the crystal into another form, with space group C2/m and 25.19 Å³ per atom, which is 4 meV per atom lower."]}, "run_times": {"this_property": ["Our DFT code, r²SCAN+rVV10 single point with Bader charges (7 atoms, 560 k-points): 17 s on 16 vCPUs (AMD EPYC)."]}}